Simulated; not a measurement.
{"formula": "LiAlSi2O6", "space_group": "C2/c", "property": "the elastic constants, and the bulk, shear and Young's moduli", "method": {"name": "small strains, starting from the crystal as relaxed in vdW-DF3-opt2", "program": "VASP 6.6.1", "run_in": "vdW-DF3-opt2", "as_run": ["VASP strained the relaxed crystal, in vdW-DF3-opt2."], "in_general": "The cell is strained slightly along each independent direction, its atoms are relaxed, and the elastic constants are read from the stresses, in the ground state's own method and magnetic order. The moduli are Hill's means for a dense polycrystal at 0 K. They say how a perfect crystal gives at first, and nothing of when it yields or breaks. Our DFT code, VASP or ABINIT gives the forces and stresses, and our own scripts fit the constants to them. Outside our DFT code they also relax the atoms, and they correct VASP's stress for its cutoff."}, "notes": ["VASP strained the relaxed crystal, in vdW-DF3-opt2."], "structure": {"cell": {"a": 9.548, "b": 8.4, "c": 5.244, "beta": 110.45}, "sites": [["Li", "4e", 0, 0.2262, 0.25], ["Al", "4e", 0, 0.5925, 0.25], ["Si", "8f", 0.2066, 0.094, 0.7413], ["O", "8f", 0.1086, 0.4163, 0.1424], ["O", "8f", 0.1358, 0.2688, 0.7013], ["O", "8f", 0.1433, 0.0183, 0.4329]], "relaxed_in": "vdW-DF3-opt2", "starting_structure": "a measured one from the Crystallography Open Database"}, "values": {"bulk_modulus_in_GPa": 140, "shear_modulus_in_GPa": 79, "Young's_modulus_in_GPa": 200}, "notes_on_the_results": {"notes": ["Elastic constants in GPa (atoms relaxed under strains of about 1%, x along a and y in the plane of a and b): C₁₁ = 216, C₁₂ = 93.3, C₁₃ = 104, C₂₂ = 217, C₂₃ = 88.6, C₃₃ = 266, C₄₄ = 96.0, C₅₅ = 97.5, C₆₆ = 79.8, C₁₅ = 32.3, C₂₅ = 1.4, C₃₅ = −13.3, C₄₆ = 0.6.", "A polycrystal, by Hill's mean: bulk modulus 140 GPa, shear modulus 79.5 GPa, Young's modulus 200 GPa, Poisson's ratio 0.26."]}, "run_times": {"this_calculation": ["The learned potential PET-OMat, finite-difference Hessian to precondition DFT's relaxation, 9 runs (20 atoms): 8 to 12 s each on 4 vCPUs (AMD EPYC), summing to 89 s.", "VASP, vdW-DF3-opt2 relaxation in a fixed cell for the elastic constants, 9 runs (20 atoms, 96 k-points): from 2.3 min (2 steps) to 4.2 min (3 steps) on 32 vCPUs, summing to 28 min.", "Together these used 15 vCPU-hours."]}}